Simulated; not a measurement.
{"formula": "Zr4NiGe", "space_group": "I422", "property": "plasma frequency and Fermi velocity", "method": {"name": "r²SCAN", "program": "The DFT code and BoltzTraP2 26.3.1", "known_error": "In our tests on 28 metals, its plasma frequencies missed the measured ones by 13% in the median and were mostly too high, most of all in the magnets Fe and FeSn, at 1.7 and 2.6 times the measured."}, "notes": ["BoltzTraP2 interpolated the bands from 1063 irreducible k-points. The sums over the Fermi surface are at 300 K, without spin–orbit coupling. The plasma frequency is Drude's, unscreened. All electrons are taken to have one mean free path λ, which isn't calculated. Correlations that make electrons heavier are left out."], "structure": {"cell": {"a": 6.528, "c": 5.427}, "sites": [["Zr", "8j", 0.1594, 0.6594, 0.25], ["Ni", "2a", 0, 0, 0], ["Ge", "2b", 0, 0, 0.5]], "relaxed_in": "r²SCAN", "starting_structure": "a calculated one from the Alexandria database"}, "values": {"plasma_frequency_eV": 2.98, "rms_fermi_velocity_1e5_m_per_s": 2.62, "resistivity_times_mean_free_path_1e-16_ohm_m2": 15.7, "lowest_plasma_frequency_eV": 2.78, "highest_plasma_frequency_eV": 3.34, "resistivity_times_mean_free_path_along_best_axis_1e-16_ohm_m2": 14.0, "resistivity_times_mean_free_path_along_worst_axis_1e-16_ohm_m2": 16.7}, "ground_state": {"method": "r²SCAN", "program": "dft", "energy_above_hull_meV_per_atom": 46, "magnetic_order": "none"}, "notes_on_the_results": {"notes": ["The plasma frequency is 2.78 eV in the ab plane and 3.34 along c, with a root mean square of 2.98. On their own k-mesh, these sums have 0.96 states per eV and atom at the Fermi level.", "The resistivity times λ is 16.7 × 10⁻¹⁶ Ω m² in the ab plane and 14.0 along c, with a harmonic mean of 15.7."]}, "run_times": {"this_property": ["r²SCAN single point with band energies, 2 runs (6 atoms, 360 k-points): 13 s (bands at 75 k-points) and 24 s (bands at 163 k-points) on 4 vCPUs (AMD EPYC).", "r²SCAN single point with band energies, 5 runs (6 atoms, 360 k-points): from 12 s (bands at 320 k-points) to 28 s (bands at 1,063 k-points) on 16 vCPUs (AMD EPYC), summing to 77 s.", "BoltzTraP2, band interpolation and Boltzmann transport, 4 runs (6 atoms): from 4 s (5 bands, 75 irreducible k-points) to 11 s (7 bands, 1,063 irreducible k-points) on 4 vCPUs (AMD EPYC), summing to 25 s.", "Together these used 25 vCPU-minutes."]}}